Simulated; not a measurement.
{"formula": "HfMn5Al7", "space_group": "Imm2", "property": "orbital make-up of the electronic states", "method": {"name": "r²SCAN, with Löwdin's projections of the states", "program": "our DFT code", "known_error": "In our tests on 61 crystals, our DFT code and VASP agreed within 0.05 eV on a centre and 1 point on a share nine times in ten, but another choice of orbitals often changes a share by 10 to 60% of itself, and typically moves a centre by 0.1 eV, or by 0.3 for an early metal's d and 0.7 for a metal's p."}, "notes": ["Our DFT code projects the states on free atoms' orbitals, made orthogonal by Löwdin's method, and our own script averages over energy, so counts and shares are approximate.", "A shell's centre is the mean energy of the middle 80% of its filled states, over all its element's atoms, and its marks are the means around their 10% and 90% points. Its count includes its share of the bonds, so a formally empty shell has one too.", "Energies are from the Fermi level, and states are counted down to −12 eV, or −17 for Hf 5d and Al 3p. A shell may have gaps between its marks, so its centre is a mean and needn't be a level. Weight in a distant band can pull a mark far out, and the centre too.", "Densities of states are of both spins, and are converged to about 5%, except beside narrow peaks and in dips. Those at the Fermi level are averaged over about 0.1 eV, so beside a steep edge they take in its tail.", "The rest of the states lies in shells that aren't named, such as most elements' outer s, or in no orbital, as between the atoms. Most metals' empty p shells aren't projected on, so their neighbours' counts and shares take in part of that weight.", "These states are calculated without spin–orbit coupling, which would split Hf 5d.", "The remaining notes are on the crystal's structure and ground state.", "r²SCAN can give a metal moments that are too large, or that the real one lacks, and can choose the wrong order."], "caution": "The crystal's structure or ground state is in some doubt; see the notes after the results.", "values": {"filled_shells": {"Hf 5d": {"electrons_per_atom": 3.1, "centre_eV": -2.27, "lower_mark_eV": -5.5, "upper_mark_eV": -0.5}, "Mn 3d": {"electrons_per_atom": 5.9, "centre_eV": -2.25, "lower_mark_eV": -4.1, "upper_mark_eV": -0.6}, "Al 3p": {"electrons_per_atom": 2.3, "centre_eV": -3.62, "lower_mark_eV": -7.6, "upper_mark_eV": -0.9}}, "states_at_the_fermi_level_per_eV_per_atom": 0.53, "mean_states_per_eV_per_atom_in_ranges_from_the_fermi_level": {"−1.5 to 0 eV": 0.73, "−0.3 to 0 eV": 0.55, "0 to 0.3 eV": 0.45, "0 to 1.5 eV": 0.56}, "shares_at_the_fermi_level_percent": {"Mn 3d": 61, "Al 3p": 21, "Hf 5d": 8, "the rest": 10}, "states_at_the_fermi_level_per_eV_per_atom_of_its_element": {"Hf 5d": 0.57, "Mn 3d": 0.85, "Al 3p": 0.2}}, "structure": {"cell": {"a": 5.069, "b": 8.659, "c": 8.686}, "sites": [["Hf", "2a", 0, 0, 0], ["Mn", "2b", 0, 0.5, 0.2747], ["Mn", "8e", 0.2422, 0.2509, 0.7576], ["Al", "2a", 0, 0, 0.3424], ["Al", "2a", 0, 0, 0.6654], ["Al", "2b", 0, 0.5, 0.7279], ["Al", "4d", 0, 0.2982, 0.4973], ["Al", "4d", 0, 0.3417, 0.0181]], "relaxed_in": "r²SCAN", "starting_structure": "a calculated one from the Alexandria database"}, "ground_state": {"method": "r²SCAN", "program": "our DFT code", "energy_above_hull_meV_per_atom": 88, "magnetic_order": "antiferromagnetic"}, "notes_on_the_results": {"notes": ["Within 1.5 eV of the Fermi level the density of states, per eV and atom and averaged over about 0.1 eV, is highest (0.86) at −1.15 eV. Within 1.5 eV of the Fermi level it is lowest (0.42) at +0.15 eV.", "The remaining notes are on the crystal's structure and ground state.", "In its magnetic order, a distortion strains the crystal by up to 0.4% and shifts atoms by up to 0.02 Å, which is averaged out in the structure that is given."]}, "run_times": {"this_property": ["Our DFT code, r²SCAN single point with density of states (26 atoms, 6×6×6 k-mesh, 11×11×11 k-mesh for the density of states, spin-polarised): 11 min on 16 vCPUs (Intel Xeon)."]}}